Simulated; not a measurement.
{"formula": "Ce5Zr2O12", "space_group": "C2/m", "property": "magnetic ground state among collinear orders", "method": {"name": "r²SCAN+U (U = 1 eV on Ce)", "program": "dft", "known_error": "On oxides and halides of Ce and uranium we have tested it on only two measured magnets, which are too few to give its error."}, "notes": ["The moments are spins alone, and a site's is that within a sphere whose radius is about 0.4 of its atom's shortest bond.", "A label such as Ce1 counts that element's sites, in the structure's order.", "The polarisation is averaged over about 0.1 eV."], "caution": "Some of these results are doubtful; see the notes after them.", "structure": {"cell": {"a": 12.896, "b": 6.223, "c": 7.566, "beta": 106.95}, "sites": [["Ce", "2a", 0, 0, 0], ["Ce", "4i", 0.3036, 0, 0.1402], ["Ce", "4i", 0.3039, 0, 0.6641], ["Zr", "4h", 0, 0.2437, 0.5], ["O", "4i", 0.002, 0, 0.316], ["O", "4i", 0.4981, 0, 0.6865], ["O", "8j", 0.1557, 0.2487, 0.0726], ["O", "8j", 0.1675, 0.2718, 0.5882]], "relaxed_in": "r²SCAN+U (U = 1 eV on Ce)", "starting_structure": "a calculated one from the Alexandria database"}, "values": {"magnetic_order": "ferromagnetic", "kind_of_order_is_decided_in_this_method": false, "net_moment_μB_per_formula_unit": 4.0, "magnetisation_T": 0.16, "site_moments_μB": {"Ce1": 0.88, "Ce2": 0.68, "Ce3": 0.79}, "spin_polarisation_at_fermi_level_percent": 100, "whole_band_gap_of_the_insulating_spin_eV": 4.19, "list_of_orders": [{"order": "parallel spins", "energy_meV_per_magnetic_atom": 0}, {"order": "spins opposed in none of the Ce2–Ce3 pairs at 3.60 Å, all of the Ce1–Ce2 pairs at 3.75 Å, none of the Ce2–Ce2 pairs at 3.79 Å, none of the Ce2–Ce3 pairs at 3.96 Å and none at 4.84 Å", "energy_meV_per_magnetic_atom": 0.4}, {"order": "spins opposed in none of the Ce2–Ce3 pairs at 3.60 Å, none of the Ce1–Ce2 pairs at 3.75 Å, none of the Ce2–Ce2 pairs at 3.79 Å, all of the Ce2–Ce3 pairs at 3.96 Å and none at 4.84 Å", "energy_meV_per_magnetic_atom": 1.5}, {"order": "spins opposed in none of the Ce2–Ce3 pairs at 3.60 Å, all of the Ce1–Ce2 pairs at 3.75 Å, half of the Ce2–Ce2 pairs at 3.79 Å, none of the Ce2–Ce3 pairs at 3.96 Å and all at 4.84 Å", "energy_meV_per_magnetic_atom": 1.7}]}, "ground_state": {"method": "r²SCAN+U", "program": "dft", "energy_above_hull_meV_per_atom": 37}, "notes_on_the_results": {"notes": ["By their coarse meshes of k-points, the list's energies can be several meV off.", "The magnetic order is undecided, since the lowest states are too close to rank with confidence. One of them has a net moment of 2.2 μB per formula unit, and the values are for another. The pairs that O bridges at over 140° are Ce–O–Ce at 4.84 Å (154°).", "This is the lowest state found from 16 collinear starts. The list's distances and energies, per Ce, are from rougher runs with fewer k-points, on the structure relaxed from parallel spins. With the full k-points, and relaxed only where that promised a gain, the best other state lies 0.4 meV per Ce higher. The list leaves out further states, from +2.3 up.", "The electrons with a U may settle in several states, and this is the lowest that a search found in this cell. The orbitals with a U have less symmetry than the starting structure, and the atoms were free to follow. The moment on Ce is the spin alone, without the orbital moment, which opposes the spin and is usually larger. A run that starts from free atoms' orbitals, with high parallel spins, ends instead in another metallic state. That lies 5 meV per atom above the lowest state that a search of the orbitals finds, with both on a starting guess that a learned potential had relaxed and DFT hadn't.", "It is a half-metal, with its gap in the minority spin.", "The crystal comes out as a metal with its U, which suits insulators: a U favours moments, and an order of charges or orbitals that would open a gap can be missed."]}}